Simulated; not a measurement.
{"formula": "Tl3ErBi2Se6", "space_group": "C2/m", "property": "orbital make-up of the electronic states", "method": {"name": "r²SCAN+rVV10, with Löwdin's projections of the states", "program": "our DFT code", "known_error": "In our tests on 61 crystals, our DFT code and VASP agreed within 0.05 eV on a centre and 1 point on a share nine times in ten, but another choice of orbitals often changes a share by 10 to 60% of itself, and typically moves a centre by 0.1 eV, or by 0.3 for an early metal's d and 0.7 for a metal's p."}, "notes": ["Our DFT code projects the states on free atoms' orbitals, made orthogonal by Löwdin's method, and our own script averages over energy, so counts and shares are approximate.", "A shell's centre is the mean energy of the middle 80% of its filled states, over all its element's atoms, and its marks are the means around their 10% and 90% points. Its count includes its share of the bonds, so a formally empty shell has one too.", "Energies are from the valence-band top, and states are counted down to −17 eV. A shell may have gaps between its marks, so its centre is a mean and needn't be a level. Weight in a distant band can pull a mark far out, and the centre too.", "The shares of the highest filled and the lowest empty state are means over any states that are degenerate with them. Those within 0.3 eV can differ, since a flatter band nearby can outweigh that state.", "The rest of the states lies in shells that aren't named, such as most elements' outer s, or in no orbital, as between the atoms. Most metals' empty p shells aren't projected on, so their neighbours' counts and shares take in part of that weight.", "The d shell of Er is wide enough to take in part of the neighbours' states, so its weight in the filled states can be too high.", "These states are calculated without spin–orbit coupling, which would split Bi 6p, Se 4p and Tl 6p.", "The remaining notes are on the crystal's structure and ground state.", "Er is calculated as trivalent, with its 4f electrons held in the core, so their moment and levels are left out. Its PAW file is pslibrary's, regenerated with an added f projector that was set by agreement with VASP.", "Without spin–orbit coupling, the gap in r²SCAN+rVV10 of a compound of Pb, Bi or Po can be far wider than the real one, as it is in PbTe and Bi₂Te₃.", "With spin–orbit coupling a gap in r²SCAN+rVV10 is usually too narrow, so it needn't be nearer the real one than the gap without.", "The ground state's values with spin–orbit coupling are our DFT code's without it, plus the changes that VASP finds in r²SCAN, since our DFT code can't add it with our PAW files that hold 4f electrons in the core."], "caution": "The crystal's structure or ground state is in some doubt; see the notes after the results.", "values": {"filled_shells": {"Tl 6s": {"electrons_per_atom": 1.9, "centre_eV": -4.73, "lower_mark_eV": -6.0, "upper_mark_eV": -1.0}, "Tl 6p": {"electrons_per_atom": 1.0, "centre_eV": null, "lower_mark_eV": null, "upper_mark_eV": -1.5}, "Er 5d": {"electrons_per_atom": 1.8, "centre_eV": null, "lower_mark_eV": null, "upper_mark_eV": -0.9}, "Bi 6s": {"electrons_per_atom": 2.0, "centre_eV": -10.44, "lower_mark_eV": -13.7, "upper_mark_eV": -3.7}, "Bi 6p": {"electrons_per_atom": 2.3, "centre_eV": null, "lower_mark_eV": null, "upper_mark_eV": -2.3}, "Se 4p": {"electrons_per_atom": 4.6, "centre_eV": -2.41, "lower_mark_eV": -4.8, "upper_mark_eV": -0.9}}, "shares_within_0.3_eV_of_the_valence_band_top_percent": {"Se 4p": 67, "Tl 6s": 20, "Bi 6p": 4, "Er 5d": 3, "Tl 6p": 1, "Bi 6s": 1, "the rest": 3}, "shares_within_0.3_eV_of_the_conduction_band_bottom_percent": {"Tl 6p": 47, "Bi 6p": 24, "Se 4p": 10, "Tl 6s": 1, "Er 5d": 1, "the rest": 16}, "shares_of_the_highest_filled_state_percent": {"Se 4p": 68, "Tl 6s": 18, "Bi 6p": 10, "Tl 6p": 1, "the rest": 4}, "shares_of_the_lowest_empty_state_percent": {"Tl 6p": 49, "Bi 6p": 25, "Se 4p": 8, "the rest": 17}}, "structure": {"cell": {"a": 7.278, "b": 12.61, "c": 7.968, "beta": 107.71}, "sites": [["Tl", "2a", 0, 0, 0], ["Tl", "4g", 0, 0.3319, 0], ["Er", "2d", 0, 0.5, 0.5], ["Bi", "4h", 0, 0.1663, 0.5], ["Se", "4i", 0.2475, 0, 0.7128], ["Se", "8j", 0.232, 0.3382, 0.712]], "relaxed_in": "r²SCAN+rVV10", "starting_structure": "a calculated one from the Alexandria database"}, "ground_state": {"method": "r²SCAN+rVV10", "program": "our DFT code", "energy_above_hull_meV_per_atom": 3, "magnetic_order_without_4f_moments": "none"}, "notes_on_the_results": {"notes": ["Part of Tl 6p lies far down, among the s bands, which pull its lower mark down to −13.0 eV, and can pull its centre too, which comes out at −4.69 eV, so neither is given as a value.", "Part of Er 5d lies far down, among the s bands, which pull its lower mark down to −12.5 eV, and can pull its centre too, which comes out at −3.59 eV, so neither is given as a value.", "Part of Bi 6p lies far down, among the s bands, which pull its lower mark down to −10.8 eV, and can pull its centre too, which comes out at −4.12 eV, so neither is given as a value.", "The remaining notes are on the crystal's structure and ground state.", "The ground state's band edges weren't searched for again with spin–orbit coupling, so its gap with that may be too wide."]}, "run_times": {"this_property": ["Our DFT code, r²SCAN+rVV10 single point with density of states (12 atoms, 4×4×4 k-mesh, 648-point k-mesh for the density of states): 73 s on 16 vCPUs (Intel Xeon)."]}}